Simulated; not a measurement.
{"formula": "Sc12MoC7", "space_group": "R-3", "property": "relaxed structure and formation energy", "method": {"name": "r²SCAN", "program": "dft", "known_error": "On alloys and other crystals with few anions or none in our tests, it missed measured formation enthalpies by 0.05 eV per atom and volumes by 1.5% on average. Its competing phases and elements may have used any of our builds. Put on one zero, their energies agreed within 0.13 meV per atom in nine of ten, but about one magnetic run in fifty ended in another state."}, "notes": ["A learned potential took the relaxation's first steps, and DFT finished it. No distortion of lower symmetry was looked for, except any that an order of spins or orbitals brings, so the crystal may be unstable against one.", "The hull is built from a list of measured and predicted phases of these elements, in the same method. Most of those were relaxed by a learned potential and then loosely by DFT, which in a few left the potential's cell as it was.", "In our tests the cohesive energies of 22 transition metals missed by 0.4 eV per atom on average, and a compound carries its elements' errors in proportion.", "The states at the Fermi level are averaged over about 0.1 eV.", "A label such as Sc1 counts that element's sites, in the structure's order.", "The formation energy is relative to hcp Sc (ferromagnetic in r²SCAN, unlike the real metal; the moments lower that metal by about 40 meV per Sc atom), bcc Mo and graphite.", "Our list of phases has no other structure of this formula, so none was compared."], "values": {"formation_energy_eV_per_atom": -0.539, "energy_above_hull_meV_per_atom": 38, "cohesive_energy_eV_per_atom": 5.9, "band_gap_eV": 0.0, "states_at_fermi_level_per_eV_per_atom": 0.54, "unenhanced_sommerfeld_coefficient_mJ_per_K2_per_mol_of_atoms": 1.26, "density_g_per_cm3": 3.68, "volume_Å3_per_atom": 16.24, "magnetic_order": "none", "dimensions_of_bonding": 3, "is_polar": false, "nearest_neighbours_Å": {"Sc–C": 2.21, "Mo–C": 2.28}, "neighbours": {"Sc1": "3 C (1 at 2.21, 1 at 2.31 and 1 at 2.34 Å), 11 Sc at 3.11 to 3.49 Å and 1 Mo at 3.22 Å", "Sc2": "3 C (1 at 2.23, 1 at 2.26 and 1 at 2.27 Å), 11 Sc at 3.06 to 3.50 Å and 1 Mo at 3.15 Å", "Mo": "6 C at 2.28 Å and 12 Sc (6 at 3.15 and 6 at 3.22 Å) [MoC₆ octahedron]", "C1": "6 Sc at 2.26 Å", "C2": "5 Sc at 2.21 to 2.34 Å and 1 Mo at 2.28 Å"}, "lowest_mixture_of_other_formulas": [{"formula": "Sc2C", "space_group": "R-3m", "share_of_atoms": 0.75, "formation_energy_eV_per_atom": -0.579, "structure_is_by_analogy": true}, {"formula": "Sc2MoC2", "space_group": "C2/c", "share_of_atoms": 0.25, "formation_energy_eV_per_atom": -0.572, "structure_is_by_analogy": true}], "energy_above_that_mixture_meV_per_atom": 38}, "structure": {"cell": {"a": 11.832, "c": 8.038}, "sites": [["Sc", "18f", 0.0301, 0.4428, 0.6571], ["Sc", "18f", 0.0485, 0.8809, 0.3249], ["Mo", "3a", 0, 0, 0], ["C", "3b", 0, 0, 0.5], ["C", "18f", 0.0491, 0.8714, 0.8385]], "relaxed_in": "r²SCAN", "before_relaxation": {"source": "a calculated one from the Alexandria database", "space_group": "R-3", "cell": {"a": 11.853, "c": 8.043}, "sites": [["Sc", "18f", 0.0303, 0.4432, 0.6573], ["Sc", "18f", 0.0482, 0.8803, 0.325], ["Mo", "3a", 0, 0, 0], ["C", "3b", 0, 0, 0.5], ["C", "18f", 0.049, 0.8708, 0.8375]]}}, "notes_on_the_results": {"notes": ["Through its 3 C, Sc1 shares edges with 1 Sc and 1 Mo, and corners with 10 Sc (Sc–C–Sc 91 to 176°) and 1 Mo. Through its 3 C, Sc2 shares edges with 2 Sc and 1 Mo, and corners with 9 Sc (Sc–C–Sc 91 to 180°). Through its 6 C, Mo shares edges with 12 Sc, and corners with 6 Sc.", "No lower state came from starting with parallel spins."]}, "run_times": {"relaxation_and_ground_state": ["The learned potential PET-MAD, first guess at the structure, which DFT may not use (20 atoms): 10 s on 4 vCPUs (AMD EPYC).", "r²SCAN single point (20 atoms, 28 k-points, spin-polarised): 22 s on 4 vCPUs (AMD EPYC).", "r²SCAN single point, 4 runs (20 atoms): from 5 s (5×5×5 k-mesh, light settings) to 14 s (7×7×7 k-mesh) on 16 vCPUs (AMD EPYC), summing to 45 s.", "r²SCAN relaxation (20 atoms, 5×5×5 k-mesh, 5 steps): 15 s on 16 vCPUs (AMD EPYC).", "r²SCAN single point with band energies (20 atoms, 162 k-points, bands at 149 k-points): 25 s on 16 vCPUs (AMD EPYC).", "Together these used 25 vCPU-minutes."]}}